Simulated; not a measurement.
{"formula": "Ca4MgNi3Si8O24", "space_group": "C2", "property": "magnetic ground state among collinear orders", "method": {"name": "r²SCAN+U (U = 2.4 eV on Ni)", "program": "dft", "known_error": "On oxides and halides with a U in our tests, it told rightly whether a magnet has a net moment or is an antiferromagnet in 158 of 184, missed measured ordered moments by 0.3 μB on average, and gave an order to 10 of 11 that really have none. Its competing phases and elements may have used one too. Put on one zero, their energies agreed within 0.13 meV per atom in nine of ten, but about one magnetic run in fifty ended in another state."}, "notes": ["The moments are spins alone, and a site's is that within a sphere whose radius is about 0.4 of its atom's shortest bond.", "A label such as Ni1 counts that element's sites, in the structure's order.", "In our tests on oxides of divalent Mn or Ni, the gap in r²SCAN with a U was mostly too narrow, by up to 1.8 eV."], "caution": "Some of these results are doubtful; see the notes after them.", "values": {"magnetic_order": "antiferromagnetic", "kind_of_order_is_decided_in_this_method": true, "net_moment_μB_per_formula_unit": 0.0, "site_moments_μB": {"Ni1": [1.73, -1.73], "Ni2": [1.73, -1.73], "O1": [0.06, -0.06], "O2": [0.06, -0.06]}, "list_of_orders": [{"order": "the ground state's order (spins opposed in none of the Ni1–Ni2 pairs at 3.08 Å, none of the Ni2–Ni2 pairs at 5.24 Å and all of the Ni1–Ni2 pairs at 5.63 Å)", "energy_meV_per_magnetic_atom": -1.4}, {"order": "spins opposed in none of the Ni1–Ni2 pairs at 3.08 Å, half of the Ni2–Ni2 pairs at 5.24 Å and all of the Ni1–Ni2 pairs at 5.63 Å", "energy_meV_per_magnetic_atom": -1.4}, {"order": "parallel spins", "energy_meV_per_magnetic_atom": 0}, {"order": "spins opposed in all of the Ni1–Ni2 pairs at 3.08 Å, none of the Ni2–Ni2 pairs at 5.24 Å and all of the Ni1–Ni2 pairs at 5.63 Å", "energy_meV_per_magnetic_atom": 1.5}]}, "structure": {"cell": {"a": 9.764, "b": 8.893, "c": 10.487, "beta": 105.93}, "sites": [["Ca", "2a", 0, 0.0013, 0], ["Ca", "2b", 0, 0.0004, 0.5], ["Ca", "4c", 0.001, 0.4039, 0.7484], ["Mg", "2a", 0, 0.6121, 0], ["Ni", "2b", 0, 0.6123, 0.5], ["Ni", "4c", 0.0001, 0.7937, 0.7501], ["Si", "4c", 0.2133, 0.1093, 0.7604], ["Si", "4c", 0.2129, 0.11, 0.2606], ["Si", "4c", 0.2131, 0.2958, 0.5109], ["Si", "4c", 0.2128, 0.2965, 0.0103], ["O", "4c", 0.1161, 0.616, 0.6965], ["O", "4c", 0.1159, 0.7897, 0.4464], ["O", "4c", 0.1163, 0.7901, 0.9469], ["O", "4c", 0.1159, 0.6149, 0.1962], ["O", "4c", 0.138, 0.4536, 0.9648], ["O", "4c", 0.1397, 0.4539, 0.4654], ["O", "4c", 0.1397, 0.9518, 0.215], ["O", "4c", 0.1394, 0.9516, 0.7145], ["O", "4c", 0.1487, 0.1846, 0.3779], ["O", "4c", 0.1489, 0.1843, 0.8776], ["O", "4c", 0.1489, 0.2211, 0.1277], ["O", "4c", 0.1487, 0.2211, 0.6279]], "relaxed_in": "r²SCAN+U (U = 2.4 eV on Ni)", "starting_structure": "a calculated one from the Materials Project"}, "ground_state": {"method": "r²SCAN+U", "program": "dft", "energy_above_hull_meV_per_atom": 0}, "notes_on_the_results": {"notes": ["By their coarse meshes of k-points, the list's energies can be several meV off.", "Spins are parallel out to 5.24 Å, and opposed in all of the Ni1–Ni2 pairs at 5.63 Å and in all of the Ni1–Ni1 pairs at 6.60 Å. The spins form alternating (100) layers, 4.7 Å apart.", "This is the lowest state found from ten collinear starts. The list's distances and energies, per Ni, are from rougher runs with fewer k-points, on the structure relaxed from parallel spins. With the full k-points, and relaxed only where that promised a gain, this state lies 1.4 meV per Ni below parallel spins. Relaxing this order promised next to no gain, so its structure is the one to which the parallel start relaxed. The list leaves out further states, from 0.0 up."]}}